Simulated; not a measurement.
{"defect": "C in place of Ga", "passivant": "H", "place": "3.7 Å into the GaN from interface 1, the Ga face, (0001), of GaN under Si₃N₄", "stack": "Si₃N₄ on the polar faces of GaN", "series": ["H beside an impurity on one Ga site of GaN (at Ga120) in a stack of Si₃N₄ on the polar faces of GaN, by the impurity", "H beside C on the Ga site of GaN in a stack of Si₃N₄ on the polar faces of GaN, by its depth at interface 1, the Ga face, (0001), of GaN under Si₃N₄"], "model": "The clean cell has 292 atoms and is 11.5 × 11.5 Å in the plane. It repeats 12 Å of GaN and 11 Å of amorphous Si₃N₄, with no vacuum. In the plane the GaN has r²SCAN's lattice constant (a = 3.184 Å). The film is one small network of about 3.0 g/cm³, which stands in for the glass. 10% of its atoms are H, which its band edges and permittivity leave out. Interface 1 has 13 Ga–N bonds to the film. Interface 2 has seven N–Si bonds to the film, with three threefold N atoms left unbonded to it. Both faces' bonding was chosen by counting electrons, to fill every bond and to offset the crystal's polarisation. In r²SCAN the highest filled level, which lies mostly on N in the film, is 0.4 eV over the channel's valence edge. The cell has one twofold N atom, five fourfold N atoms and one fivefold Si atom. The cell is one of 48 networks that were annealed by switching bonds under a model of springs, with 21 H atoms on chosen sorts of site. The learned potential PET-MAD relaxed the lowest, and r²SCAN chose among eight for a low energy, a clean gap, a small field in the channel and a usual density. The cell was aged until 47 anneals and pushes with PET-MAD proposed nothing that r²SCAN put 0.01 eV lower. r²SCAN then relaxed its atoms and its period. A real interface has many local structures, and this is only one.", "method": "Plane-wave PAW DFT in our DFT code, with waves that fade out about a cutoff of 510 eV and end at 561, the one k-point (¼, ¼, ¼) and 0.01 eV of Gaussian smearing. The meta-GGA r²SCAN and the screened hybrid HSE06 each relaxed all the atoms, at a fixed lattice. The learned potential PET-MAD, which knows no charge, relaxed 52 starts of the bare defect and 84 with the passivant, and proposed their forms. Rough neutral single points, and then the relaxed states' orbitals, suggested which charges could be stable with the Fermi level between about 0.0 and 3.5 eV on HSE06's scale below. No charge past ±4 was tried, nor past ±2 in a cell that differs from the clean one only by an O atom or an added H. r²SCAN relaxed the likeliest forms, and any that were built by rule, with the charge +3, +2, +1, 0, −1, −2 or −3 when bare and +4, +3, +2, +1 or 0 with the passivant. In each charge that the bare defect or the passivated one held, it also relaxed any new form among the lowest two that another learned potential found from those forms and 32 or more distortions. For the bare and the passivated defect that search had two rounds, whose starts and forms are counted together, repeats included. The second had more and other distortions, and handed up to twice as many forms to r²SCAN. Since the first binding energies suggested that the two cells had settled differently, each was then also started from the other's stable states, with the passivant taken out or put in as ions. HSE06 relaxed the lowest of them, and further starts. Each charge's lowest state was then solved again with a free spin and a search for lower electronic states. A charge counts only if it stays at the defect, and its periodic images are removed by this study's own solution of Komsa and Pasquarello's model for layered dielectrics. The single points are only of the charges that HSE06 holds. So small a cell can't show a shallow level. A layer's band edges are calculated apart, in the same functional on a k-mesh, and lined up by the potential at its inner atoms. They are the bulk material's, and lack a thin layer's confinement, though a monolayer's are those of the lone sheet. A crystal's have r²SCAN's shift from spin–orbit coupling, which nothing else has, and a glass's lie in the tails of its bands. No energy has vibrations or temperature.", "known_errors": "Against 10 measured activation energies of H₂'s reaction with dangling bonds and of the H's loss, with zero-point terms, HSE06 was 0.35 eV off on average (16% of their size). That missed our marks, but beat predicting no change between like cases. The others' mean misses were: HISS 0.36 eV (17%), r²SCAN 0.39 eV (18%). At the Si and Ge of a channel, its barriers counted from H₂ in the gas were on average 0.33 eV too low (21%), and its energies to free an H atom 0.48 eV too high (18%). Some of the measured barriers count from H₂ dissolved in the oxide, which could move that first error by 0.1 eV (6%) either way. Those are all in Si, SiGe, SiC or SiO₂, and no other material's, passivant's or step's energy was checked. r²SCAN's anharmonic X–H stretches were on average 2.6% from 12 measured ones, some of them on free surfaces. That failed our check, as it did no better between like cases than predicting no change. Against 10 measured levels of dangling bonds at Si and SiC under SiO₂, HSE06 was 0.58 eV off on average (28% of the gap). That failed our check, as it did no better between like cases than predicting no change. On Si its +1/0 levels were on average 0.31 eV too low (28%), and its 0/−1 levels 0.13 eV too high (12%). On SiC those of a C adatom over a second-layer C, which may not be the measured centre, were 2.01 eV too high (62%). On the hollow site, which was tried afterwards, its +1/0 level was 0.43 eV too low (13%), and its 0/−1 level 0.92 eV too high (28%). Against 46 measured levels of main-group defects in bulk crystals, placed in the middle of such stacks' channels, HSE06 gave a value for 43, and was 0.13 eV off on average (7% of the gap). That missed our marks, but beat predicting no change between like cases. Against 24 measured levels of transition metals placed likewise, HSE06 was 0.18 eV off on average (13% of the gap). That passed our check. Against 9 measured levels in insulators, which are less surely assigned, HSE06 gave a value for 7, and was 0.54 eV off on average (8% of the insulator's calculated gap), mostly too low. That missed our marks, but beat predicting no change between like cases. Against 36 measured valence offsets at insulators, HSE06 was 0.73 eV off on average (36% of their size), mostly too low. That missed our marks, but beat predicting no change between like cases. HSE06's isotropic hyperfine couplings were a median of 22% from 9 measured ones. That missed our marks, but beat predicting no change between like cases. This stack's HSE06 barrier for holes from amorphous Si₃N₄ into GaN, at its (0001) face, is 0.10 eV (23%) over the median of 4 laboratories' measurements, which span 1.6 eV. This stack's HSE06 barrier for holes from GaN into amorphous Si₃N₄, at its (000-1) face, is 0.51 eV (11% of the latter layer's calculated gap) under the median of 2 laboratories' measurements. At the nitride's K centre (a dangling bond on Si with three N behind it), HSE06 had the neutral's spin on that Si, as measured, at 6 of 6 sites, and the measured negative U at 2 of 6 sites (with no value at 1). The mean of its two levels was 1.22 eV too low (27% of the gap). This is no independent check. A 4×4 k-mesh moved r²SCAN's formation energies of seven defects by up to 0.03 eV (about 1%) in a stack on Si that is 12 Å wide, and a Si vacancy's by 0.18 eV (about 5%) in one of 11 Å. The search for forms had one round unless the method says two, and it can miss a lower one, above all in a glass. After one round, a harder search put some charge over 0.1 eV lower in r²SCAN in 18 of 70 random defects, by 0.55 eV on average (19% of those formation energies) and up to 1.3. After two, a third round did so in 8 of 50 others, by 0.47 eV on average (23% of those formation energies) and up to 1.0. A state with fewer than two unpaired electrons had our DFT code's light search for lower electronic states, and its standard one lowered none of 180 such states. In 139 defects, VASP's r²SCAN levels on the same structures differed by 0.02 eV on average (0.8% of the first layer's HSE06 gap). In 73 cases drawn at random, a wider search from another seed found a passivated form over 0.1 eV lower in r²SCAN for 21, by up to 3.44 eV (74% of its binding energy). In 69 cases, VASP's r²SCAN binding energy on the same structures differed by 0.03 eV on average (0.5%).", "notes": ["In HSE06's charge +2 and +1 the passivant isn't bonded to C293, as it is in the rest. A level between the two sorts moves the passivant, which may have a barrier.", "The lone interstitial: In HSE06's charge +1 it brings the new bonds N5–Ga50 and N65–H293.", "In HSE06 the valence band of amorphous Si₃N₄ reaches into the gap of GaN, to 0.55 eV, so a level or a Fermi level under that lies in that band."], "conventions": "Edges, levels and orbitals count from each functional's own valence edge of GaN, where that layer comes nearest to the bare defect, though a lone interstitial inside that layer counts from the edge at its own place. A built-in field makes that edge vary with depth, which moves any energy that changes the charge. A binding energy is what it takes to remove the passivant, and a reaction energy is negative where passivation gives energy off. An energy at an edge or at mid-gap has the Fermi level there in GaN, and each defect in its lowest held charge. Atoms keep their numbers in the clean stack, added ones follow those, and z runs across the layers. Each near atom is at its periodic image nearest the defect, so a bond may cross the cell's edge. An IAO charge is an atom's charge in our DFT code's intrinsic atomic orbitals.", "band_edges_eV": {"HSE06": {"GaN": {"valence": 0.0, "conduction": 3.21}, "amorphous Si₃N₄": {"valence": 0.55, "conduction": 5.0}}, "HISS": {"GaN": {"valence": 0.0, "conduction": 4.06}, "amorphous Si₃N₄": {"valence": 0.45, "conduction": 5.73}}, "TASK": {"GaN": {"valence": 0.0, "conduction": 3.11}, "amorphous Si₃N₄": {"valence": 0.64, "conduction": 5.15}}, "r²SCAN": {"GaN": {"valence": 0.0, "conduction": 2.36}, "amorphous Si₃N₄": {"valence": 0.61, "conduction": 4.16}}, "G₀W₀ from HSE06, in the bulk crystal, on HSE06's scale, with no like correction to the defect's levels": {"known_error": "G₀W₀'s edges aren't shown to be better than the hybrids'. It has no vertex terms or vibrations, its gap of Si is 1.41 eV, or 26% over the 1.12 measured at room temperature, and a start from r²SCAN made seven crystals' gaps 6 to 15% narrower.", "GaN": {"valence": -0.8, "conduction": 3.11}}}, "binding_energy_eV": {"against a free H atom": {"with both in charge +2": {"HSE06": 4.34, "HISS": 4.39, "r²SCAN": 4.23}, "with both in charge +1": {"HSE06": 2.94, "HISS": 3.08, "r²SCAN": 2.96}, "with both in charge 0": {"HSE06": 3.82, "HISS": 3.88, "r²SCAN": 3.76}, "at the valence edge": {"HSE06": 4.34, "HISS": 4.39, "r²SCAN": 4.23}, "at mid-gap": {"HSE06": 3.54, "HISS": 3.58, "r²SCAN": 3.37}, "at the conduction edge": {"HSE06": 3.82, "HISS": 3.88, "r²SCAN": 3.76}}, "against interstitial H, as found at one place 4.9 Å into the GaN": {"at the valence edge, where HSE06 gives that the charge +1": {"HSE06": 0.62, "r²SCAN": 1.1}, "at mid-gap, where HSE06 gives that the charge +1": {"HSE06": 1.43, "r²SCAN": 1.41}, "at the conduction edge, where HSE06 gives that the charge +1": {"HSE06": 3.31, "r²SCAN": 2.98}}}, "reaction_energy_at_mid-gap_eV": {"exchanging atoms with H₂ molecules": {"HSE06": -1.27, "HISS": -1.32, "r²SCAN": -1.04}}, "effect on the gap of GaN": {"bare, it has a deep level in the gap; with the passivant, it has a deep level in the gap": ["HSE06", "HISS", "TASK", "r²SCAN"]}, "lowest_held_charges_as_the_Fermi_level_rises_through_that_gap": {"bare": {"HSE06": ["+2", "+1", "0"], "HISS": ["+2", "+1", "0"], "TASK": ["+2", "+1", "0"], "r²SCAN": ["+2", "+1", "0"]}, "passivated": {"HSE06": ["+2", "0"], "HISS": ["+2", "0"], "TASK": ["+2", "0"], "r²SCAN": ["+2", "0"]}}, "charge_transition_levels_eV": {"bare": {"+2/+1": {"HSE06": 0.81, "HISS": 1.22, "TASK": 0.3, "r²SCAN": 0.32}, "+1/0": {"HSE06": 2.7, "HISS": 3.02, "TASK": 2.34, "r²SCAN": 2.08}}, "passivated": {"+2/+1, which are never the lowest together in HSE06": {"HSE06": 2.2, "HISS": 2.53, "TASK": 1.84, "r²SCAN": 1.59}, "+2/0": {"HSE06": 2.01, "HISS": 2.37, "TASK": 1.63, "r²SCAN": 1.44}, "+1/0, which are never the lowest together in HSE06": {"HSE06": 1.82, "HISS": 2.22, "TASK": 1.41, "r²SCAN": 1.29}}}, "agreement_of_the_functionals": {"spread_of_the_binding_energy_at_mid-gap": "0.21 eV, or 6% of HSE06's binding energy", "all_give_the_reaction_with_the_elements_one_sign": true}, "bare_at_mid-gap_in_HSE06": [{"charge": "+1", "net_spin_moment_mu_B": 0, "atoms": [{"atom": "C293", "bonds_angstrom": {"N97": 1.408, "N104": 1.411, "N105": 1.413}, "bond_angles_degrees": [119.1, 119.4, 119.9], "iao_charge": 0.49}], "new_bonds_angstrom": {"N97–C293": 1.41, "N104–C293": 1.41, "N105–C293": 1.41}, "largest_move_of_a_host_atom_angstrom": {"within 5 Å": 0.43, "beyond": 0.06}, "localised_orbitals": [{"eV": 3.23, "spin": "both", "filling": 0.0, "share_on_the_near_atoms": 0.73, "largest_shares": {"C293": 0.33, "N104": 0.06, "N97": 0.05, "N105": 0.05}}], "included_correction_for_periodic_images_eV": 0.11}], "passivated_in_HSE06": [{"charge": "+2", "net_spin_moment_mu_B": 0, "atoms": [{"atom": "C293", "bonds_angstrom": {"N97": 1.403, "N104": 1.404, "N105": 1.409}, "bond_angles_degrees": [119.7, 119.8, 119.9], "iao_charge": 0.45}, {"atom": "H294", "bonds_angstrom": {"N135": 1.017}, "iao_charge": 0.28}], "new_bonds_angstrom": {"N97–C293": 1.4, "N104–C293": 1.4, "N105–C293": 1.41, "N135–H294": 1.02}, "largest_move_of_a_host_atom_angstrom": {"within 5 Å": 0.44, "beyond": 0.11}, "localised_orbitals": [{"eV": 2.86, "spin": "both", "filling": 0.0, "share_on_the_near_atoms": 0.75, "largest_shares": {"C293": 0.32, "N97": 0.07, "N104": 0.07, "N105": 0.06}}], "included_correction_for_periodic_images_eV": 0.4, "near_atoms_angstrom": {"C293": [0.0, -0.02, -0.81], "H294": [0.16, 0.42, 1.28], "N97": [1.34, 0.37, -0.84], "N105": [-1.02, 0.96, -0.86], "N104": [-0.34, -1.38, -0.91], "N135": [0.04, 0.16, 2.26], "Ga149": [-0.43, -1.73, 2.35], "Ga114": [-0.82, 2.99, -0.22], "Ga106": [2.14, 2.25, -0.14], "Ga111": [3.0, -0.82, -0.18], "Ga119": [-3.04, 0.68, -0.21], "Ga108": [0.92, -2.98, -0.29], "Ga118": [-2.21, -2.23, -0.31], "Ga150": [-1.44, 1.41, 2.62], "Ga142": [1.95, 0.48, 2.74], "Ga90": [-1.3, 1.24, -2.95], "Ga82": [1.73, 0.49, -2.96], "Ga89": [-0.43, -1.76, -2.97], "N75": [-0.01, -0.01, -3.6]}}, {"charge": "+1", "net_spin_moment_mu_B": 1, "atoms": [{"atom": "C293", "bonds_angstrom": {"N104": 1.481, "N97": 1.482, "N105": 1.485}, "bond_angles_degrees": [117.0, 117.1, 117.3], "iao_charge": 0.23}, {"atom": "H294", "bonds_angstrom": {"N135": 1.032}, "iao_charge": 0.28}], "new_bonds_angstrom": {"N97–C293": 1.48, "N104–C293": 1.48, "N105–C293": 1.48, "N135–H294": 1.03}, "largest_move_of_a_host_atom_angstrom": {"within 5 Å": 0.39, "beyond": 0.07}, "hirshfeld_spins": {"C293": 0.48}, "hyperfine_couplings_MHz": [{"atom": "C293", "isotope": "C-13", "isotropic": 220.7, "principal_values": [152.9, 153.0, 356.2]}, {"atom": "Ga90", "isotope": "Ga-69", "isotropic": 216.3, "principal_values": [203.4, 204.4, 241.1]}, {"atom": "H294", "isotope": "H-1", "isotropic": -20.0, "principal_values": [-42.0, -40.0, 21.8]}, {"atom": "N135", "isotope": "N-14", "isotropic": 12.4, "principal_values": [9.9, 9.9, 17.6]}], "localised_orbitals": [{"eV": 1.28, "spin": "up", "filling": 1.0, "share_on_the_near_atoms": 0.84, "largest_shares": {"C293": 0.34, "N104": 0.09, "N97": 0.09, "N105": 0.09}}, {"eV": 3.58, "spin": "down", "filling": 0.0, "share_on_the_near_atoms": 0.47, "largest_shares": {"C293": 0.16, "H294": 0.05, "Ga90": 0.03, "Ga82": 0.03}}, {"eV": 3.87, "spin": "down", "filling": 0.0, "share_on_the_near_atoms": 0.46, "largest_shares": {"C293": 0.18, "H294": 0.03, "N97": 0.03, "N105": 0.03}}], "included_correction_for_periodic_images_eV": 0.11}, {"charge": "0", "net_spin_moment_mu_B": 0, "atoms": [{"atom": "C293", "bonds_angstrom": {"H294": 1.086, "N97": 1.542, "N104": 1.544, "N105": 1.546}, "bond_angles_degrees": [104.0, 104.2, 106.5, 113.4, 113.7, 113.9], "iao_charge": 0.17}, {"atom": "H294", "bonds_angstrom": {"C293": 1.086}, "iao_charge": 0.19}], "new_bonds_angstrom": {"N97–C293": 1.54, "N104–C293": 1.54, "N105–C293": 1.55, "C293–H294": 1.09}, "largest_move_of_a_host_atom_angstrom": {"within 5 Å": 0.52, "beyond": 0.06}, "localised_orbitals": [{"eV": 0.77, "spin": "both", "filling": 1.0, "share_on_the_near_atoms": 0.71, "largest_shares": {"N135": 0.48, "N253": 0.11}}], "included_correction_for_periodic_images_eV": -0.01}], "hydrogen's_vibrations_in_r²SCAN": {"charge": "+2", "stretches_with_only_that_bond's_atoms_moving_per_cm": [{"bond": "N135–H294", "length_angstrom": 1.02, "with_H": {"harmonic": 3443, "anharmonic_fundamental": 3294}, "with_D": {"harmonic": 2516, "anharmonic_fundamental": 2436}}], "harmonic_modes_of_its_H_with_all_other_atoms_held_per_cm": [919, 1008, 3342], "their_zero_point_energy_eV": {"H": 0.327, "D": 0.231}}, "higher_forms_with_the_passivant": {"charge +2": {"r²SCAN": [{"eV_higher": 0.72, "net_spin_moment_mu_B": 0, "new_bonds_angstrom": {"N97–H294": 1.01, "N104–C293": 1.46, "N105–C293": 1.44, "N135–C293": 1.33}, "broken_bonds_angstrom": {"N135–Ga142": 3.23}}, {"eV_higher": 0.77, "net_spin_moment_mu_B": 0, "new_bonds_angstrom": {"N97–C293": 1.44, "N104–C293": 1.46, "N105–H294": 1.01, "N135–C293": 1.33}, "broken_bonds_angstrom": {"N135–Ga150": 3.18}}, {"eV_higher": 1.44, "net_spin_moment_mu_B": 0, "new_bonds_angstrom": {"N97–H294": 1.02, "N104–C293": 1.23, "N105–C293": 1.24}, "broken_bonds_angstrom": {"N104–Ga108": 2.46, "N105–Ga114": 2.4}}, {"eV_higher": 2.06, "net_spin_moment_mu_B": 0, "new_bonds_angstrom": {"N97–C293": 1.41, "N97–H294": 1.02, "N104–C293": 1.38, "N105–C293": 1.4}, "broken_bonds_angstrom": {"N97–Ga106": 2.94}}, {"eV_higher": 2.6, "net_spin_moment_mu_B": 0, "new_bonds_angstrom": {"N91–H294": 1.03, "N97–C293": 1.43, "N104–C293": 1.4, "N105–C293": 1.42, "Ga106–H294": 1.93}, "broken_bonds_angstrom": {"N91–Ga106": 2.41}}, {"eV_higher": 2.65, "net_spin_moment_mu_B": 0, "new_bonds_angstrom": {"N96–H294": 1.03, "N97–C293": 1.42, "N104–C293": 1.42, "N105–C293": 1.4}}, {"eV_higher": 2.83, "net_spin_moment_mu_B": 0, "new_bonds_angstrom": {"Ga60–H294": 1.88, "N75–H294": 1.01, "N97–C293": 1.43, "N104–C293": 1.42, "N105–C293": 1.42}, "broken_bonds_angstrom": {"Ga60–N75": 2.75}}]}, "charge +1": {"r²SCAN": [{"eV_higher": 0.52, "net_spin_moment_mu_B": 1, "new_bonds_angstrom": {"N97–C293": 1.54, "N104–C293": 1.55, "N105–C293": 1.54, "C293–H294": 1.1}}, {"eV_higher": 2.66, "net_spin_moment_mu_B": 1, "new_bonds_angstrom": {"N91–H294": 1.02, "N97–C293": 1.49, "N104–C293": 1.48, "N105–C293": 1.49, "Ga106–H294": 1.94}, "broken_bonds_angstrom": {"N91–Ga106": 2.55}}, {"eV_higher": 2.73, "net_spin_moment_mu_B": 1, "new_bonds_angstrom": {"N96–H294": 1.03, "N97–C293": 1.49, "N104–C293": 1.5, "N105–C293": 1.48, "Ga111–H294": 1.94}}, {"eV_higher": 3.29, "net_spin_moment_mu_B": 1, "new_bonds_angstrom": {"N75–H294": 1.04, "N97–C293": 1.49, "N104–C293": 1.5, "N105–C293": 1.49}}]}, "charge 0": {"r²SCAN": [{"eV_higher": 1.14, "net_spin_moment_mu_B": 0, "new_bonds_angstrom": {"N97–H294": 1.01, "N104–C293": 1.45, "N105–C293": 1.45, "N135–C293": 1.29, "Ga142–Ga150": 2.83}, "broken_bonds_angstrom": {"N135–Ga142": 2.96, "Ga150–N155": 2.55}}, {"eV_higher": 1.34, "net_spin_moment_mu_B": 0, "new_bonds_angstrom": {"N97–C293": 1.52, "N104–C293": 1.55, "N135–C293": 1.6, "C293–H294": 1.08}, "broken_bonds_angstrom": {"Ga150–N155": 3.03}}]}}, "charges_tried_and_not_held_with_the_passivant": {"r²SCAN": {"+4": "a hole lay in the stack's own filled states, wholly or in part", "+3": "a hole lay in the stack's own filled states, wholly or in part"}}, "run_times": ["r²SCAN relaxation in our DFT code, 19 runs (292 to 293 atoms): 60 to 903 s each on 16 vCPUs (AMD EPYC, Intel Xeon).", "search of the defect's forms with the learned potential PET-MAD, 6 runs (292 to 293 atoms): 289 to 725 s each on 16 vCPUs (AMD EPYC, Intel Xeon).", "r²SCAN single point with a search for lower states in our DFT code, 4 runs (292 to 293 atoms): 124 to 408 s each on 16 vCPUs (AMD EPYC, Intel Xeon).", "r²SCAN rough single points on the proposed forms in our DFT code, 22 runs (292 to 293 atoms): 32 to 339 s each on 16 vCPUs (AMD EPYC, AMD EPYC 9755, AMD EPYC 9R45, Intel Xeon, Intel Xeon 6975P-C).", "r²SCAN relaxation in our DFT code, 75 runs (292 to 293 atoms): 11 to 41 s each on one H100.", "relaxations with a learned potential, and not DFT, 18 runs (292 to 293 atoms): 4 to 21 s each on one shared H100.", "r²SCAN single point with a search for lower states in our DFT code, 6 runs (292 to 293 atoms): 12 to 21 s each on one H100.", "HSE06 relaxation in our DFT code (292 atoms): 520 s on 16 vCPUs (AMD EPYC).", "HSE06 single point with a search for lower states in our DFT code (292 atoms): 599 s on 32 vCPUs (AMD EPYC).", "HSE06 relaxation in our DFT code, 15 runs (292 to 293 atoms): 17 to 85 s each on one H100.", "HSE06 single point with a search for lower states in our DFT code, 9 runs (292 to 293 atoms): 38 to 46 s each on one H100.", "HISS single point with a search for lower states in our DFT code, 6 runs (292 to 293 atoms): 53 to 87 s each on one H100.", "HISS single point with a search for lower states in our DFT code (292 atoms): 620 s on 32 vCPUs (AMD EPYC).", "TASK single point with a search for lower states in our DFT code, 6 runs (292 to 293 atoms): 13 to 18 s each on one H100.", "TASK single point with a search for lower states in our DFT code (292 atoms): 135 s on 16 vCPUs (AMD EPYC).", "r²SCAN displacements of hydrogen in our DFT code (293 atoms): 764 s on 16 vCPUs (Intel Xeon 6975P-C)."]}